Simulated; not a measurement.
{"formula": "Ba6Ru2ON6", "space_group": "R-3", "property": "infrared spectrum", "method": {"name": "PBEsol+U (U = 3.5 eV on Ru), from the harmonic vibrations at Γ and the Born charges", "program": "dft", "known_error": "In our tests of r²SCAN on 200 measured infrared and Raman lines of 41 crystals, half of the frequencies were within 1.6% and nine in ten within 7%, soft ones worst, but no intensity was compared with a measurement; none of those tests was on a magnet or was in PBEsol+U."}, "notes": ["By symmetry, the optical modes are 7Ag + 7Eg, seen in Raman spectra alone; and 7Au + 7Eu, seen in infrared spectra alone.", "Only a few kinds of bond are examined in naming a mode's motion, so it may also stretch others.", "The lines are at their harmonic, transverse frequencies. Stability away from Γ wasn't calculated. Intensities are areas, averaged over directions and for a mole of the formula as it's written. A relative one has the largest as 100, and is null where symmetry forbids the line. Brackets give the direction of the field that is absorbed. Only the main shares of the kinetic energy are given.", "HSE06, or a U, can also open a gap in a crystal that is really a metal, and an insulator's response then doesn't apply to it.", "The remaining notes are on the crystal's structure and ground state.", "r²SCAN can give a metal moments that are too large, or that the real one lacks, and can choose the wrong order."], "caution": "Some of these results are doubtful; see the notes after them.", "structure": {"cell": {"a": 8.046, "c": 17.295}, "sites": [["Ba", "18f", 0.016, 0.4289, 0.7478], ["Ru", "6c", 0, 0, 0.2492], ["O", "3a", 0, 0, 0], ["N", "18f", 0.0088, 0.2301, 0.2478]], "relaxed_in": "r²SCAN", "starting_structure": "a calculated one, made by putting other elements into a structure from the Materials Project or the Crystallography Open Database and relaxing it with the learned potential PET-OMat"}, "values": {"infrared_active_lines": 14, "strongest_line_cm-1": 687, "its_intensity_km_per_mol": 4684, "total_intensity_km_per_mol": 9831, "highest_polar_longitudinal_frequency_cm-1": 752, "lines": [{"frequency_cm-1": 51, "symmetry": "Eg", "relative_intensity": null, "raman_active": true, "kinetic_energy": "Ba 95%"}, {"frequency_cm-1": 63, "symmetry": "Eu (⊥ c)", "relative_intensity": 0, "raman_active": false, "kinetic_energy": "Ba 97%"}, {"frequency_cm-1": 82, "symmetry": "Ag", "relative_intensity": null, "raman_active": true, "kinetic_energy": "Ba 74%, Ru 22%"}, {"frequency_cm-1": 82, "symmetry": "Eg", "relative_intensity": null, "raman_active": true, "kinetic_energy": "Ba 99%"}, {"frequency_cm-1": 85, "symmetry": "Au (∥ c)", "relative_intensity": 16, "raman_active": false, "kinetic_energy": "Ru 64%, Ba 25%", "motion": "shifts RuN₃ groups"}, {"frequency_cm-1": 92, "symmetry": "Ag", "relative_intensity": null, "raman_active": true, "kinetic_energy": "Ba 62%, Ru 33%"}, {"frequency_cm-1": 96, "symmetry": "Au (∥ c)", "relative_intensity": 1, "raman_active": false, "kinetic_energy": "Ba 98%"}, {"frequency_cm-1": 96, "symmetry": "Eg", "relative_intensity": null, "raman_active": true, "kinetic_energy": "Ba 58%, Ru 32%"}, {"frequency_cm-1": 101, "symmetry": "Ag", "relative_intensity": null, "raman_active": true, "kinetic_energy": "Ba 64%, Ru 30%"}, {"frequency_cm-1": 112, "symmetry": "Au (∥ c)", "relative_intensity": 0, "raman_active": false, "kinetic_energy": "Ba 98%"}, {"frequency_cm-1": 117, "symmetry": "Eu (⊥ c)", "relative_intensity": 3, "raman_active": false, "kinetic_energy": "Ba 80%"}, {"frequency_cm-1": 151, "symmetry": "Ag", "relative_intensity": null, "raman_active": true, "kinetic_energy": "Ba 99%"}, {"frequency_cm-1": 153, "symmetry": "Eu (⊥ c)", "relative_intensity": 44, "raman_active": false, "kinetic_energy": "Ba 45%, Ru 37%, N 18%"}, {"frequency_cm-1": 156, "symmetry": "Eg", "relative_intensity": null, "raman_active": true, "kinetic_energy": "Ba 47%, Ru 38%, N 15%"}, {"frequency_cm-1": 185, "symmetry": "Au (∥ c)", "relative_intensity": 0, "raman_active": false, "kinetic_energy": "N 97%", "motion": "turns RuN₃ groups"}, {"frequency_cm-1": 194, "symmetry": "Eu (⊥ c)", "relative_intensity": 3, "raman_active": false, "kinetic_energy": "N 96%", "motion": "turns RuN₃ groups"}, {"frequency_cm-1": 209, "symmetry": "Ag", "relative_intensity": null, "raman_active": true, "kinetic_energy": "N 96%", "motion": "turns RuN₃ groups"}, {"frequency_cm-1": 230, "symmetry": "Eg", "relative_intensity": null, "raman_active": true, "kinetic_energy": "N 98%", "motion": "turns RuN₃ groups"}, {"frequency_cm-1": 255, "symmetry": "Eu (⊥ c)", "relative_intensity": 16, "raman_active": false, "kinetic_energy": "O 62%, N 31%"}, {"frequency_cm-1": 259, "symmetry": "Au (∥ c)", "relative_intensity": 10, "raman_active": false, "kinetic_energy": "O 96%"}, {"frequency_cm-1": 278, "symmetry": "Au (∥ c)", "relative_intensity": 9, "raman_active": false, "kinetic_energy": "N 82%, Ru 16%", "motion": "bends RuN₃ groups"}, {"frequency_cm-1": 293, "symmetry": "Ag", "relative_intensity": null, "raman_active": true, "kinetic_energy": "N 89%", "motion": "bends RuN₃ groups"}, {"frequency_cm-1": 316, "symmetry": "Eg", "relative_intensity": null, "raman_active": true, "kinetic_energy": "N 94%", "motion": "bends RuN₃ groups"}, {"frequency_cm-1": 358, "symmetry": "Eu (⊥ c)", "relative_intensity": 6, "raman_active": false, "kinetic_energy": "N 60%, O 34%", "motion": "bends RuN₃ groups"}, {"frequency_cm-1": 687, "symmetry": "Eu (⊥ c)", "relative_intensity": 100, "raman_active": false, "kinetic_energy": "N 82%, Ru 18%", "motion": "stretches Ru–N antisymmetrically"}, {"frequency_cm-1": 692, "symmetry": "Eg", "relative_intensity": null, "raman_active": true, "kinetic_energy": "N 81%, Ru 19%", "motion": "stretches Ru–N antisymmetrically"}, {"frequency_cm-1": 751, "symmetry": "Au (∥ c)", "relative_intensity": 1, "raman_active": false, "kinetic_energy": "N 100%", "motion": "stretches Ru–N symmetrically"}, {"frequency_cm-1": 752, "symmetry": "Ag", "relative_intensity": null, "raman_active": true, "kinetic_energy": "N 100%", "motion": "stretches Ru–N symmetrically"}]}, "ground_state": {"method": "r²SCAN", "program": "dft", "energy_above_hull_meV_per_atom": 0, "magnetic_order": "antiferromagnetic"}, "notes_on_the_results": {"notes": ["In r²SCAN the gap is under 0.3 eV, so the crystal was relaxed again in PBEsol+U, with a U of 3.5 eV on Ru. These results are for that crystal, and the structure that is given is the one from which it began. The new cell is 4.4% smaller, and its gap on the k-mesh is 0.41 eV.", "The Born charges, as means over directions and each element's atoms, are 2.85 for Ba, −0.99 for Ru, −2.48 for O and −2.11 for N. A line's dipole needn't follow from the mean Born charges, since their principal values run from 1.88 to 3.82 for Ba, from −2.94 to −0.01 for Ru and from −3.69 to −1.25 for N.", "The crystal has no gap in r²SCAN, and a separate run found one of 0.72 eV in HSE06.", "The remaining notes are on the crystal's structure and ground state.", "The ground state's Fermi level lies about 0.2 eV below a gap of about 0.6 eV, with 2 holes between them for every 30 atoms.", "The ground state leaves out spin–orbit coupling, which is strong on Ru, and can change or remove the moments, and with them the order and any gap."]}, "run_times": {"this_property": ["PBEsol+U single point, 4 runs (30 atoms, 25 k-points, spin-polarised): 17 to 78 s each on 4 vCPUs (AMD EPYC), summing to 3.2 min.", "PBEsol+U single point, 2 runs (30 atoms, spin-polarised): 25 s (81 k-points) and 33 s (128 k-points) on 16 vCPUs (AMD EPYC).", "PBEsol+U search for the lowest filling of the orbitals (30 atoms, 4 k-points, spin-polarised, light settings): 14 s on 4 vCPUs (AMD EPYC).", "PBEsol+U relaxation (30 atoms, 32 k-points, spin-polarised, 6 steps): 19 s on 16 vCPUs (AMD EPYC).", "PBEsol+U single point with band energies, 3 runs (30 atoms, 81 k-points, spin-polarised): from 22 s (bands at 15 k-points) to 39 s (bands at 51 k-points) on 16 vCPUs (AMD EPYC), summing to 97 s.", "PBEsol+U DFPT Γ-point phonons, permittivity and Born charges with their ground state (30 atoms, 81 k-points, further k-points of its own for the field's response, spin-polarised): 6.7 min on 16 vCPUs (AMD EPYC).", "Together these used 2.8 vCPU-hours."]}}